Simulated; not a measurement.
{"formula": "La3RuIn", "space_group": "P-1", "property": "Bader charges", "method": {"name": "r²SCAN, with Bader's analysis of the density", "program": "our DFT code", "known_error": "In our tests on over 100 crystals, our DFT code's and VASP's mean charges of an element differed by 0.01 e in the median, and by about 0.3 e at most, in perchlorates, where our DFT code's match a calculation with all the electrons."}, "notes": ["Sites are numbered by element in the order of the structure's list, and are given only where an element's atoms differ by 0.05 e or more.", "A Bader charge is not an oxidation state: in a salt it's usually smaller, and in an alloy it also counts how the atoms share the space.", "Our own script averages the atoms' charges, and gives any maximum of the density on a bond between two like atoms of a non-metal or metalloid to those atoms.", "Electrons between the atoms, as in an electride, count as an atom's unless the density has a maximum there."], "caution": "The crystal's structure or ground state is in some doubt; see the notes after the results.", "structure": {"cell": {"a": 6.127, "b": 6.858, "c": 7.308, "alpha": 73.94, "beta": 84.57, "gamma": 88.88}, "sites": [["La", "2i", 0.1534, 0.1644, 0.0679], ["La", "2i", 0.2774, 0.1555, 0.5566], ["La", "2i", 0.3128, 0.6254, 0.1957], ["Ru", "2i", 0.4299, 0.9089, 0.8461], ["In", "2i", 0.2209, 0.6235, 0.6845]], "relaxed_in": "r²SCAN", "starting_structure": "a calculated one from the Alexandria database"}, "values": {"mean_charges_e": {"La": 0.94, "Ru": -1.48, "In": -1.33}, "charges_of_unlike_sites_e": {"La1": 0.78, "La2": 0.97, "La3": 1.05}, "mean_basin_volumes_Å3": {"La": 27.3, "Ru": 26.5, "In": 38.5}}, "ground_state": {"method": "r²SCAN", "program": "our DFT code", "energy_above_hull_meV_per_atom": 62, "magnetic_order": "ferromagnetic", "kind_of_order_is_decided_in_this_method": false}, "notes_on_the_results": {"notes": ["The remaining notes are on the crystal's structure and ground state.", "The crystal lies 62 meV per atom above another structure of this formula, one from OQMD in space group P6_3/mmc.", "The magnetic order is undecided, since no order with opposed spins was tried. DFT often gives a metal weak moments that the real one lacks, so this one's may not be real."]}, "run_times": {"this_property": ["Our DFT code, r²SCAN single point with Bader charges, 2 runs (10 atoms, 315 k-points, spin-polarised): 2.6 to 3.3 min each on 16 vCPUs (Intel Xeon)."]}}